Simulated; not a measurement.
{"material": "I4/mmm TiAl₃(112) on I4/m Nb₅Te₄(110)", "family": "joints between two conductors", "design": {"substrate": "Nb5Te4", "film": "TiAl3", "fit": 1}, "method": "One abrupt interface between two stoichiometric slabs in vacuum, at 0 K, with the film strained to the substrate. Indices are on the axes of each space group's standard setting. Each crystal was relaxed beforehand in r²SCAN+rVV10 in VASP. The learned potential PET-MAD ranked its faces and endings, and with D3 chose the arrangement, and but for magnetic metals and some other magnets set the film's thinning and inner displacements and each slab's far face, which DFT holds as they are. r²SCAN+rVV10 in our DFT code (PAW, 480 eV, dipole correction) relaxed up to 6 Å on each side of the interface, and the same atoms of each slab alone, for up to three pairs of endings. The values are those of the pair with the highest work of separation less the cost of its two cuts, which is the potential's less what the bare slabs gain in DFT.", "check_against_measurements": {"summary": "The works were compared with published values for 30 pairs. The 6 pairs of solid elements, whose values rest on estimated surface energies, were 0.27 J/m² off (root mean square), but the 24 of a metal on a carbide, nitride or boride, mostly measured as liquid drops and then raised by 28% (the median by which the solid metals' calculated surface energies exceed their liquids' measured surface tensions), were 1.3 J/m² too high on average, and their differences hardly beat predicting none (1.15 against 1.26 J/m²). The work functions of 41 faces, nearly all of elements, were 0.31 eV off, and 0.11 eV too low on average. Works between other compounds, and the distance, are unchecked. About a fifth of the library was added after this comparison: most of its magnets, ordered alloys and semimetals, every crystal of over 24 atoms, and those with Pr, Nd or a noble gas.", "properties": {"work of separation": {"bar": "missed, with an error in a change of 1.18 J/m², against a bar of 0.45 and 1.44 for predicting no change", "least_change_taken_as_resolved": "1.45 J/m²"}, "contact potential": {"bar": "missed, with an error in a change of 0.41 eV, against a bar of 0.30 and 0.82 for predicting no change", "least_change_taken_as_resolved": "0.45 eV"}}}, "warnings": ["Nothing tests how far the two crystals would react in time, or whether this interface could be grown. Other faces, endings or oxygen contents can give very different values."], "substrate": {"formula": "Nb5Te4", "space_group": "I4/m", "lattice_lengths_A": [10.336, 10.336, 3.685], "face": "(110)", "cells_in_the_ending": 1, "outer_planes_before_relaxing": "NbTe, Te at 0.9 Å, Nb at 2.0 Å, Nb at 2.5 Å", "on_the_relaxed_bare_face": "each element's outermost atom lies at a depth of 0.0 Å for Te and 0.7 Å for Nb", "bare_work_function_eV": 3.89}, "film": {"formula": "TiAl3", "space_group": "I4/mmm", "lattice_lengths_A": [3.816, 3.816, 8.548], "face": "(112)", "cells_in_the_ending": 1, "outer_planes_before_relaxing": "TiAl₃, TiAl₃ at 2.3 Å", "on_the_relaxed_bare_face": "each element's outermost atom lies at a depth of 0.0 Å for Al and 0.2 Å for Ti", "note": "The lattice lengths are the unstrained crystal's, and the bare levels the strained film's.", "bare_work_function_eV": 4.26}, "fit": "3 cells of TiAl₃(112) on 3 of Nb₅Te₄(110), with [1-31] along [1-1-1], in 80.8 Å² and 126 atoms; the film is strained by +2.4% and −3.5% in the plane and +0.4% along its normal", "values": {"work_of_separation_J_per_m2": 1.49, "shortest_distance_across_A": 2.65, "contact_potential_eV": 0.36}, "standard_errors": {}, "definitions": {"work_of_separation_J_per_m2": "The energy to part the interface into two relaxed slabs, with the film still strained.", "shortest_distance_across_A": "The shortest distance between an atom of the substrate and one of the film.", "contact_potential_eV": "The film's work function less the substrate's, on the bare faces that join."}, "search": ["the learned potential PET-MAD, with D3's dispersion, relaxed 32 placings, and has a work of separation of 1.82 J/m² for this one", "Nb₅Te₄ ends, before relaxing and in one cell of its face, in NbTe, Te at 0.9 Å, Nb at 2.0 Å, Nb at 2.5 Å", "TiAl₃ ends, before relaxing and in one cell of its face, in TiAl₃, TiAl₃ at 2.3 Å"], "other_endings": [], "bonding": "shortest distance across 2.65 Å (Ti–Te, the film's atom first); contacts within 1.17 times their covalent radii and 0.7 Å of both atoms' shortest: Ti–Te 3.7 per nm² at 2.65–3.03 Å, Al–Nb 8.7 per nm² at 2.77–3.13 Å, Al–Te 3.7 per nm² at 2.82–2.99 Å, Ti–Nb 1.2 per nm² at 3.05 Å", "structure": {"cell_A": [[-1.842, 7.309, 0.0], [-11.054, 0.0, 0.0], [0.0, 0.0, 40.32]], "symbols": "Te Nb Te Nb Nb Nb Te Nb Te Te Nb Te Nb Nb Nb Te Nb Te Te Nb Te Nb Nb Nb Te Nb Te Te Nb Te Nb Nb Nb Te Nb Te Te Nb Te Nb Nb Nb Te Nb Te Te Nb Te Nb Nb Nb Te Nb Te Ti Al Al Al Ti Al Al Al Ti Al Al Al Ti Al Al Al Ti Al Al Al Ti Al Al Al Ti Al Al Al Ti Al Al Al Ti Al Al Al Ti Al Al Al Ti Al Al Al Ti Al Al Al Ti Al Al Al Ti Al Al Al Ti Al Al Al Ti Al Al Al Ti Al Al Al Ti Al Al Al", "substrate_atoms": 54, "positions_from_the_learned_potential_A": [[-5.53, 1.66, 7.11], [-5.53, 6.93, 7.81], [-3.69, 4.81, 7.88], [-3.69, 2.36, 9.23], [-5.53, 0.1, 9.75], [-5.53, 5.1, 10.09], [-5.53, 2.59, 11.39], [-3.68, 0.5, 11.9], [-3.68, 5.67, 12.18], [-3.68, 1.64, 14.43], [-3.68, 6.81, 14.71], [-5.52, 4.72, 15.21], [-5.46, 2.18, 16.48], [-9.25, 7.25, 16.9], [-3.64, 4.92, 17.33], [-3.7, 2.44, 18.78], [-5.59, 0.37, 19.09], [-5.55, 5.47, 19.3], [-1.84, 1.66, 7.11], [-1.84, 6.93, 7.81], [-11.05, 4.81, 7.88], [-11.05, 2.36, 9.23], [-1.84, 0.1, 9.75], [-1.84, 5.1, 10.09], [-1.84, 2.59, 11.39], [-11.05, 0.5, 11.9], [-11.05, 5.67, 12.18], [-11.05, 1.64, 14.43], [-11.05, 6.81, 14.71], [-1.83, 4.73, 15.2], [-1.85, 2.2, 16.5], [-5.49, 7.25, 16.9], [-11.04, 4.91, 17.34], [-11.06, 2.4, 18.72], [-1.91, 0.34, 19.21], [-1.81, 5.56, 19.32], [-9.21, 1.66, 7.11], [-9.21, 6.93, 7.81], [-7.37, 4.81, 7.88], [-7.37, 2.36, 9.23], [-9.21, 0.1, 9.75], [-9.21, 5.1, 10.09], [-9.21, 2.59, 11.39], [-7.37, 0.5, 11.9], [-7.37, 5.67, 12.18], [-7.37, 1.64, 14.43], [-7.37, 6.81, 14.71], [-9.23, 4.73, 15.17], [-9.27, 2.21, 16.46], [-1.84, 7.26, 16.9], [-7.41, 4.99, 17.28], [-7.38, 2.48, 18.56], [-9.09, 0.42, 19.29], [-9.21, 5.46, 19.42], [-4.99, 5.16, 33.1], [-2.04, 0.36, 33.21], [-4.74, 0.25, 33.14], [-7.82, 5.2, 33.14], [-2.58, 6.84, 30.87], [-3.78, 4.4, 30.83], [-6.57, 4.4, 30.87], [-5.32, 6.84, 30.86], [-6.87, 6.11, 28.57], [-3.79, 1.24, 28.57], [-4.11, 6.11, 28.58], [-5.32, 3.67, 28.57], [-2.57, 0.54, 26.28], [-5.64, 5.41, 26.28], [-4.11, 2.98, 26.29], [-2.87, 5.41, 26.28], [-4.41, 4.71, 23.96], [-3.19, 7.14, 24.06], [-5.97, 7.14, 23.99], [-7.16, 4.69, 24.01], [-4.38, 1.55, 21.57], [-7.42, 6.42, 21.75], [-5.98, 3.91, 21.74], [-4.63, 6.5, 21.78], [-11.74, 2.72, 33.1], [-10.64, 5.23, 33.21], [-2.28, 5.12, 33.14], [-3.52, 2.77, 33.14], [-9.33, 4.4, 30.87], [-10.54, 1.96, 30.83], [-2.27, 1.97, 30.87], [-12.07, 4.41, 30.86], [-2.57, 3.67, 28.57], [-12.39, 6.11, 28.57], [-10.87, 3.67, 28.58], [-1.02, 1.24, 28.57], [-11.17, 5.41, 26.28], [-1.34, 2.98, 26.28], [-10.87, 0.54, 26.29], [-9.63, 2.98, 26.28], [-11.14, 2.24, 23.98], [-9.92, 4.67, 24.08], [-1.65, 4.7, 24.05], [-2.87, 2.24, 23.98], [-1.96, 6.44, 21.82], [-3.04, 3.9, 21.78], [-1.6, 1.55, 21.72], [-11.4, 4.0, 21.85], [-7.44, 0.29, 33.1], [-6.34, 2.8, 33.21], [-9.04, 2.69, 33.14], [-10.27, 0.33, 33.14], [-5.03, 1.96, 30.87], [-8.08, 6.83, 30.83], [-10.87, 6.84, 30.87], [-7.78, 1.97, 30.86], [-9.32, 1.24, 28.57], [-8.09, 3.67, 28.57], [-6.57, 1.23, 28.58], [-9.62, 6.11, 28.57], [-6.87, 2.98, 26.28], [-8.09, 0.54, 26.28], [-8.41, 5.41, 26.29], [-5.33, 0.54, 26.28], [-8.72, 7.11, 24.01], [-5.63, 2.23, 23.97], [-8.37, 2.23, 23.96], [-11.48, 7.13, 24.06], [-8.74, 3.99, 21.79], [-9.89, 1.52, 21.69], [-10.29, 6.41, 21.86], [-7.12, 1.47, 21.47]], "relaxed_positions_A": [[-5.53, 1.66, 7.11], [-5.53, 6.93, 7.81], [-3.69, 4.81, 7.88], [-3.69, 2.36, 9.23], [-5.53, 0.1, 9.75], [-5.53, 5.1, 10.09], [-5.53, 2.59, 11.39], [-3.68, 0.5, 11.9], [-3.68, 5.67, 12.18], [-3.68, 1.64, 14.43], [-3.68, 6.81, 14.71], [-5.53, 4.74, 15.28], [-5.42, 2.2, 16.48], [-9.25, 7.26, 16.91], [-3.63, 4.93, 17.37], [-3.7, 2.47, 18.8], [-5.58, 0.38, 19.08], [-5.55, 5.5, 19.33], [-1.84, 1.66, 7.11], [-1.84, 6.93, 7.81], [-11.05, 4.81, 7.88], [-11.05, 2.36, 9.23], [-1.84, 0.1, 9.75], [-1.84, 5.1, 10.09], [-1.84, 2.59, 11.39], [-11.05, 0.5, 11.9], [-11.05, 5.67, 12.18], [-11.05, 1.64, 14.43], [-11.05, 6.81, 14.71], [-1.83, 4.74, 15.26], [-1.86, 2.21, 16.48], [-5.49, 7.26, 16.93], [-11.01, 4.98, 17.39], [-11.06, 2.41, 18.71], [-1.95, 0.35, 19.3], [-1.81, 5.63, 19.35], [-9.21, 1.66, 7.11], [-9.21, 6.93, 7.81], [-7.37, 4.81, 7.88], [-7.37, 2.36, 9.23], [-9.21, 0.1, 9.75], [-9.21, 5.1, 10.09], [-9.21, 2.59, 11.39], [-7.37, 0.5, 11.9], [-7.37, 5.67, 12.18], [-7.37, 1.64, 14.43], [-7.37, 6.81, 14.71], [-9.23, 4.73, 15.2], [-9.28, 2.25, 16.46], [-1.83, 7.29, 16.94], [-7.46, 5.04, 17.34], [-7.38, 2.49, 18.51], [-9.05, 0.45, 19.33], [-9.2, 5.48, 19.51], [-5.01, 5.19, 33.19], [-2.06, 0.39, 33.3], [-4.76, 0.28, 33.23], [-7.84, 5.23, 33.24], [-2.6, 6.86, 30.96], [-3.8, 4.42, 30.92], [-6.59, 4.43, 30.97], [-5.34, 6.87, 30.96], [-6.89, 6.14, 28.67], [-3.81, 1.26, 28.67], [-4.13, 6.13, 28.67], [-5.34, 3.7, 28.67], [-2.59, 0.57, 26.38], [-5.66, 5.44, 26.38], [-4.13, 3.0, 26.38], [-2.89, 5.44, 26.38], [-4.44, 4.74, 24.05], [-3.21, 7.16, 24.12], [-5.99, 7.16, 24.07], [-7.2, 4.72, 24.09], [-4.38, 1.57, 21.62], [-7.4, 6.42, 21.79], [-5.99, 3.93, 21.83], [-4.65, 6.51, 21.85], [-11.76, 2.75, 33.19], [-10.66, 5.26, 33.3], [-2.3, 5.15, 33.23], [-3.54, 2.79, 33.24], [-9.35, 4.43, 30.96], [-10.56, 1.99, 30.92], [-2.29, 2.0, 30.97], [-12.09, 4.43, 30.96], [-2.59, 3.7, 28.67], [-12.41, 6.14, 28.67], [-10.89, 3.7, 28.67], [-1.05, 1.26, 28.67], [-11.19, 5.44, 26.38], [-1.36, 3.01, 26.38], [-10.89, 0.57, 26.38], [-9.65, 3.01, 26.38], [-11.17, 2.27, 24.05], [-9.93, 4.69, 24.16], [-1.68, 4.72, 24.13], [-2.89, 2.27, 24.06], [-1.98, 6.45, 21.86], [-3.09, 3.94, 21.86], [-1.62, 1.55, 21.81], [-11.43, 4.03, 21.94], [-7.46, 0.32, 33.19], [-6.36, 2.82, 33.3], [-9.06, 2.71, 33.23], [-10.29, 0.36, 33.24], [-5.05, 1.99, 30.96], [-8.1, 6.86, 30.92], [-10.89, 6.87, 30.97], [-7.8, 2.0, 30.96], [-9.34, 1.26, 28.67], [-8.11, 3.7, 28.67], [-6.59, 1.26, 28.67], [-9.64, 6.14, 28.67], [-6.89, 3.01, 26.38], [-8.12, 0.57, 26.38], [-8.43, 5.44, 26.38], [-5.35, 0.57, 26.38], [-8.74, 7.13, 24.06], [-5.64, 2.25, 24.05], [-8.39, 2.26, 24.05], [-11.5, 7.15, 24.14], [-8.76, 4.0, 21.87], [-9.86, 1.51, 21.76], [-10.3, 6.42, 21.93], [-7.11, 1.48, 21.57]], "largest_force_eV_per_A": 0.062}, "run_times": ["structure search with the learned potential PET-MAD and D3 (126 atoms): 149 s on 16 vCPUs (AMD EPYC).", "r²SCAN+rVV10 relaxation of a slab in our DFT code, 3 runs (54 to 126 atoms): 44 to 168 s each on 16 vCPUs (AMD EPYC, Intel Xeon).", "r²SCAN+rVV10 single point of a slab in our DFT code, 3 runs (54 to 126 atoms): 49 to 232 s each on 16 vCPUs (AMD EPYC)."]}